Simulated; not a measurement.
{"formula": "CoNi5", "space_group": "P-6m2", "property": "magnetocrystalline anisotropy and orbital moments", "method": {"name": "r²SCAN with spin–orbit coupling, in the projected form, by second variation, summed by tetrahedra", "program": "dft", "known_error": "On 20 ferromagnetic metals in our tests, given their measured structures and orders, it had the measured easy direction for 16 and the anisotropy constant within a factor of two for 10, but another order can reverse its sign. r²SCAN has no unique form for spins that can tilt. On 60 random magnets with small cells, in the DFT code but with smearing, older PAW data and coarser k-meshes, the spin–orbit part in its multicollinear form, which we trust less, differed from the projected form's by a median of 21%, and had the other sign for 6. In the projected form, second variation came within 10% of self-consistent runs for 56 of the 58 of those that had both."}, "notes": ["The anisotropy is for 0 K, and includes the dipolar energy. We haven't tested the orbital moments against measurements.", "An element's sites are numbered as they come in the structure.", "The remaining notes are on the crystal's structure and ground state.", "r²SCAN puts the magnetic metals Cr, Fe and Co too low in energy beside many of their compounds, so one that has been made can seem unstable, most of all where that element is among its competing phases.", "r²SCAN can give a metal moments that are too large, or that the real one lacks, and can choose the wrong order."], "caution": "Some of these results are doubtful; see the notes after them.", "values": {"anisotropy_constant_MJ_per_m3": -0.078, "anisotropy_energy_meV_per_magnetic_atom": -0.0052, "easy_plane_at_right_angles_to": "c", "direction_is_clear_of_the_k_point_error": false, "spin_magnetisation_T": 1.0, "orbital_moments_μB": {"spins along c": {"Co": 0.074, "Ni1": 0.053, "Ni2": 0.051, "Ni3": 0.052}, "spins along a": {"Co": 0.073, "Ni1": 0.056, "Ni2": 0.055, "Ni3": 0.046}}}, "structure": {"cell": {"a": 2.456, "c": 12.135}, "sites": [["Co", "1a", 0, 0, 0], ["Ni", "1d", "1/3", "2/3", 0.5], ["Ni", "2g", 0, 0, 0.3328], ["Ni", "2h", "1/3", "2/3", 0.1653]], "relaxed_in": "r²SCAN", "starting_structure": "a calculated one from the Alexandria database"}, "ground_state": {"method": "r²SCAN", "program": "dft", "energy_above_hull_meV_per_atom": 34, "magnetic_order": "ferromagnetic"}, "notes_on_the_results": {"notes": ["Spin–orbit coupling is added to the collinear state by second variation. In r²SCAN the spin moments within atomic spheres are Co 2.01, Ni1 0.76, Ni2 0.76, Ni3 0.80 μB. The magnetic atoms are taken to be those of Co, Ni1, Ni2 and Ni3.", "The spins come out lying in the plane at right angles to c. Along c they cost 0.0052 meV per magnetic atom more, so K = −0.078 MJ/m³, to within about 0.081 from the k-points and how they are summed. K is too near its error, so which direction is easier isn't settled.", "In meV per magnetic atom, the energy along a less that along c is made of +0.0093 from spin–orbit coupling in second variation with smearing, −0.0086 from removing the smearing and −0.0059 from the dipolar fields between the atoms (without a sample's shape). Half the change in each element's spin–orbit energy is Co +0.0168, Ni −0.0072. That splits what two elements cause together equally between them, and would add up to the first part if second order were exact. The shares leave out what removing the smearing adds, so they are at best a rough guide to which element causes the anisotropy.", "Orbital moments are means over a site's atoms, projected on orthogonalised (Löwdin) atomic orbitals, in second variation, and positive where parallel to the atom's spin.", "The anisotropy field 2|K|/M would be 0.197 T, but no field, magnetic hardness or energy product is given as a value, since K's sign isn't settled.", "The dipolar part is summed over the spin density of the run without spin–orbit coupling. It leaves out each atom's field on itself, taking an atom to be all the points that lie nearest to it. With touching spheres as the atoms, it would be −0.0058 meV per magnetic atom, in place of −0.0059.", "In its projected form, r²SCAN sees the spin density only along the direction that is being tested, so a tilt of the spins away from that direction has no exchange field.", "The finest k-mesh has 18,225 points. The directions' energies are summed on it by tetrahedra, which have no smearing but converge more slowly with the k-mesh. The density, the spin and orbital moments and the elements' shares have a Gaussian smearing of 0.1 eV. The PAW data and the cutoff, of 561 eV, are the defaults of the DFT code.", "The remaining notes are on the crystal's structure and ground state.", "Another structure of this formula, one from Alexandria in space group P4/mmm, lies 28 meV per atom below the crystal."]}, "run_times": {"this_property": ["r²SCAN single point (6 atoms, 675 k-points, spin-polarised): 37 s on 4 vCPUs (Intel Xeon).", "NumPy and SciPy, dipolar sum over the spin density: 4 s on 4 vCPUs (Intel Xeon).", "r²SCAN single point with force-theorem magnetic anisotropy, continued from the converged state, 2 runs (6 atoms, 675 k-points, spin-polarised): 4.3 min (5,400-point k-mesh for the non-self-consistent bands) and 9.4 min (18,225-point k-mesh for the non-self-consistent bands) on 4 vCPUs (Intel Xeon).", "Together these used 58 vCPU-minutes."]}}